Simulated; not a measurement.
{"formula": "Sn3AsP2", "space_group": "I4/mmm", "property": "electric field gradients and quadrupole couplings", "method": {"name": "r²SCAN", "program": "dft", "known_error": "In our tests on 74 crystals, 83 quadrupole couplings of various elements lay typically 10% from the measured ones, and within 25% four times in five, though small ones can be far off."}, "notes": ["The gradients are for atoms at rest. Vzz is the tensor's principal value of largest size. A coupling is the size of eQVzz/h, for the isotope's tabulated quadrupole moment Q (Stone, IAEA, INDC(NDS)-0833, 2021). A site's number counts its element's sites in the structure's order.", "Spin–orbit coupling is left out, which can move the gradients at and beside Sn. In our tests it moved some heavy elements' by next to nothing, and Bi's in Bi₂Se₃ by over half."], "caution": "Some of these results are doubtful; see the notes after them.", "values": {"sites": {"Sn1": {"Vzz_1e21_V_per_m2": 3.57, "asymmetry": 0.0}, "Sn2": {"Vzz_1e21_V_per_m2": -1.43, "asymmetry": 0.0}, "As": {"Vzz_1e21_V_per_m2": -0.72, "asymmetry": 0.0, "Vzz_axis": "along c (towards a neighbouring Sn)", "isotope": "75As", "quadrupole_coupling_size_MHz": 5.44, "highest_NQR_line_MHz": 2.72}, "P": {"Vzz_1e21_V_per_m2": 0.12, "asymmetry": 0.0}}}, "structure": {"cell": {"a": 3.97, "c": 16.899}, "sites": [["Sn", "2a", 0, 0, 0], ["Sn", "4e", 0, 0, 0.3296], ["As", "2b", 0, 0, 0.5], ["P", "4e", 0, 0, 0.167]], "relaxed_in": "r²SCAN", "starting_structure": "a calculated one from the Alexandria database"}, "ground_state": {"method": "r²SCAN", "program": "dft", "energy_above_hull_meV_per_atom": 55, "magnetic_order": "none"}, "notes_on_the_results": {"notes": ["By Löwdin's projections, As's p orbital along the axis of Vzz holds 1.22 electrons, and the two across it 1.20 each on average. These counts move charge from anions to cations, so they compare only between sites with like neighbours, and to about 0.03 electron. In our tests an imbalance of under 0.2 electron followed the gradient poorly.", "At Sn1, Sn2 and P, a coarser mesh of k-points may change the gradient by up to a quarter, or by 0.04 × 10²¹ V/m² where it is small."]}, "run_times": {"this_property": ["r²SCAN single point with electric field gradients (6 atoms, 3,087 k-points): 9 s on 16 vCPUs (AMD EPYC).", "r²SCAN single point with electric field gradients (6 atoms, 1,600 k-points): 19 s on 4 vCPUs (AMD EPYC).", "r²SCAN single point (6 atoms, 675 k-points): 10 s on 4 vCPUs (AMD EPYC).", "Together these used 4.3 vCPU-minutes."]}}